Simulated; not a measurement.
{"formula": "YRh2P2", "space_group": "P4/nmm", "property": "relaxed structure and formation energy", "method": {"name": "r²SCAN", "program": "dft", "known_error": "On compounds other than oxides and halides in our tests, it missed measured formation enthalpies by 0.06 eV per atom and volumes by 1.6% on average. Its competing phases and elements may have used any of our builds. Put on one zero, their energies agreed within 0.13 meV per atom in nine of ten, but about one magnetic run in fifty ended in another state."}, "notes": ["A learned potential took the relaxation's first steps, and DFT finished it. No distortion of lower symmetry was looked for, except any that an order of spins or orbitals brings, so the crystal may be unstable against one.", "The hull is built from a list of measured and predicted phases of these elements, in the same method. Most of those were relaxed by a learned potential and then loosely by DFT, which in a few left the potential's cell as it was.", "In our tests the cohesive energies of 22 transition metals missed by 0.4 eV per atom on average, and a compound carries its elements' errors in proportion.", "The states at the Fermi level are averaged over about 0.1 eV.", "A label such as Rh1 counts that element's sites, in the structure's order.", "The formation energy is relative to hcp Y (ferromagnetic in r²SCAN, unlike the real metal; the moments lower that metal by about 40 meV per Y atom), fcc Rh and black P (measured enthalpies usually start from red P or else from white P, which lies higher).", "Our list of phases has no other structure of this formula, so none was compared."], "values": {"formation_energy_eV_per_atom": -1.19, "energy_above_hull_meV_per_atom": 65, "cohesive_energy_eV_per_atom": 5.54, "band_gap_eV": 0.0, "states_at_fermi_level_per_eV_per_atom": 0.43, "unenhanced_sommerfeld_coefficient_mJ_per_K2_per_mol_of_atoms": 1.02, "density_g_per_cm3": 7.45, "volume_Å3_per_atom": 15.9, "magnetic_order": "none", "dimensions_of_bonding": 3, "is_polar": false, "nearest_neighbours_Å": {"Rh–P": 2.31, "Y–P": 3.07}, "neighbours": {"Y": "8 P (4 at 3.07 and 4 at 3.11 Å) and 9 Rh (4 at 3.14, 4 at 3.19 and 1 at 3.35 Å) [1 more P at 3.76 Å]", "Rh1": "4 P at 2.44 Å, 4 Rh at 2.90 Å and 4 Y at 3.19 Å [RhP₄ tetrahedron, angles 107 to 115°]", "Rh2": "5 P (4 at 2.31 and 1 at 2.34 Å) and 5 Y (4 at 3.14 and 1 at 3.35 Å) [distorted RhP₅ square pyramid]", "P1": "4 Rh at 2.31 Å and 4 Y at 3.07 Å", "P2": "5 Rh (1 at 2.34 and 4 at 2.44 Å) and 4 Y at 3.11 Å"}, "lowest_mixture_of_other_formulas": [{"formula": "Rh2P", "space_group": "Fm-3m", "share_of_atoms": 0.6, "formation_energy_eV_per_atom": -0.844, "structure_is_from": "the Materials Project"}, {"formula": "YP", "space_group": "Fm-3m", "share_of_atoms": 0.4, "formation_energy_eV_per_atom": -1.872, "structure_is_from": "the Materials Project"}], "energy_above_that_mixture_meV_per_atom": 65}, "structure": {"origin_choice": 2, "cell": {"a": 4.103, "c": 9.443}, "sites": [["Y", "2c", 0.25, 0.25, 0.2586], ["Rh", "2a", 0.75, 0.25, 0], ["Rh", "2c", 0.25, 0.25, 0.613], ["P", "2b", 0.75, 0.25, 0.5], ["P", "2c", 0.25, 0.25, 0.8604]], "relaxed_in": "r²SCAN", "before_relaxation": {"source": "a calculated one from the Alexandria database", "space_group": "P4/nmm", "origin_choice": 2, "cell": {"a": 4.119, "c": 9.522}, "sites": [["Y", "2c", 0.25, 0.25, 0.2575], ["Rh", "2a", 0.75, 0.25, 0], ["Rh", "2c", 0.25, 0.25, 0.6149], ["P", "2b", 0.75, 0.25, 0.5], ["P", "2c", 0.25, 0.25, 0.8602]]}}, "notes_on_the_results": {"notes": ["Through its 8 P, Y shares faces with 4 Y and 5 Rh, edges with 4 Y and 4 Rh, and corners with 4 Y and 12 Rh. Through its 4 P, Rh1 shares edges with 4 Y and 4 Rh, and corners with 8 Y and 8 Rh (Rh–P–Rh 115 to 123°). Through its 5 P, Rh2 shares faces with 5 Y, edges with 4 Rh, and corners with 4 Y and 8 Rh (Rh–P–Rh 123 to 125°).", "The relaxed crystal is itself among the listed phases, one built by analogy with a form of CeRh₂P₂.", "No lower state came from starting with parallel or opposed spins."]}, "run_times": {"relaxation_and_ground_state": ["The learned potential PET-MAD, first guess at the structure, which DFT may not use (10 atoms): 12 s on 4 vCPUs (AMD EPYC).", "r²SCAN single point, 10 runs: from 7 s (10 atoms, 196 k-points, light settings) to 35 s (20 atoms, 98 k-points, spin-polarised, light settings) on 4 vCPUs (AMD EPYC), summing to 2.3 min.", "r²SCAN single point, 2 runs (20 atoms, spin-polarised, light settings): 12 s (100 k-points) and 17 s (108 k-points) on 16 vCPUs (AMD EPYC).", "r²SCAN relaxation (10 atoms, 256 k-points, 6 steps): 9 s on 16 vCPUs (AMD EPYC).", "r²SCAN single point with band energies (10 atoms, 294 k-points, bands at 148 k-points): 8 s on 16 vCPUs (AMD EPYC).", "Together these used 22 vCPU-minutes."]}}